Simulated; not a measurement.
{"formula": "YSc3Mg4", "space_group": "P4/mmm", "property": "magnetic moments under pressure", "method": {"name": "r²SCAN, from cells of slightly less and more volume with the shape and atoms relaxed, at 0 K", "program": "dft", "known_error": "In our tests of r²SCAN on three strongly magnetic metals, the net moment's fall with pressure was within 12% of the measured one in two of them, but three times too small in YFe₂, and in 29 crystals whose d ln m/d ln V was 1 or more, another meta-GGA found no magnetic order in half, and typically differed by a factor of two in the rest."}, "caution": "Some of these results are doubtful; see the notes after them.", "structure": {"cell": {"a": 5.148, "c": 7.361}, "sites": [["Y", "1a", 0, 0, 0], ["Sc", "1b", 0, 0, 0.5], ["Sc", "1c", 0.5, 0.5, 0], ["Sc", "1d", 0.5, 0.5, 0.5], ["Mg", "4i", 0, 0.5, 0.2609]], "relaxed_in": "r²SCAN", "starting_structure": "a calculated one from the Alexandria database"}, "values": {"log_moment_slope_with_log_volume": 1.48, "hydrostatic_bulk_modulus_GPa": 49.4}, "ground_state": {"method": "r²SCAN", "program": "dft", "energy_above_hull_meV_per_atom": 12, "magnetic_order": "ferrimagnetic", "kind_of_order_is_decided_in_this_method": false}, "notes_on_the_results": {"notes": ["With 2% less and more volume (steps of 0.02 in ln V), and the shape and atoms relaxed, in the same magnetic order, the pressure changes by +1.02 and −0.95 GPa, which is a bulk modulus of 49.4 GPa. Each 1% of volume changes a by 0.33% and c by 0.33%.", "The integral of the spin density's size, which is 0.19 μB per atom, changes by −3.06% when squeezed and by +2.86% when stretched, so d ln m/d ln V is 1.48. The net moment changes by −0.007 and +0.005 μB per formula unit.", "Its elastic constants didn't settle whether the structure is mechanically stable, and these results are for it with its symmetry kept.", "The remaining notes are on the crystal's structure and ground state.", "The magnetic order is undecided, since the lowest states are too close to rank with confidence. DFT often gives a metal weak moments that the real one lacks, so this one's may not be real."]}, "run_times": {"this_property": ["r²SCAN relaxation in a fixed cell, 7 runs (8 atoms, 490 k-points, spin-polarised): from 16 s (1 step) to 33 s (3 steps) on 16 vCPUs (AMD EPYC), summing to 2.5 min."]}}